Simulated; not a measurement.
{"formula": "NaScSn2Cl8", "space_group": "P2/m", "property": "refractive index and optical absorption", "method": {"name": "r²SCAN+rVV10 by independent particles, moved to HSE06's gap, without excitons, local fields, phonons or spin–orbit coupling", "program": "dft", "known_error": "In our tests on 54 crystals with direct gaps over 1.2 eV, it missed the refractive index measured below the gap by 3% on average, while Abbe numbers were about a quarter too high, and absorption near the edge was often only half the measured."}, "notes": ["The onsets share the error of HSE06's gap. In our tests on 31 oxides and halides of Zn, Cd, Ga, In, Ge, Sn or Sb, HSE06's gap was nearly always narrower than the measured one, by 0.55 eV on average.", "Coordinates of k are in the reciprocal axes of the conventional cell.", "The remaining notes are on the crystal's structure and ground state.", "The gap of a halide in r²SCAN+rVV10 is typically 25 to 35% too narrow, by our tests."], "structure": {"cell": {"a": 6.247, "b": 7.88, "c": 6.639, "beta": 92.18}, "sites": [["Na", "1a", 0, 0, 0], ["Sc", "1b", 0, 0.5, 0], ["Sn", "2l", 0.5, 0.2561, 0.5], ["Cl", "2m", 0.2687, 0, 0.648], ["Cl", "2n", 0.2008, 0.5, 0.6884], ["Cl", "4o", 0.2391, 0.2687, 0.1402]], "relaxed_in": "r²SCAN+rVV10", "starting_structure": "a calculated one from the Alexandria database"}, "values": {"refractive_index_at_long_wavelengths": 1.98, "electronic_permittivity": 3.9, "refractive_index_at_589_nm": 2.05, "refractive_index_at_589_nm_by_polarisation": {"along b": 2.03, "at 6° from a": 2.05, "nearly perpendicular to the ab plane": 2.08}, "birefringence_at_long_wavelengths": 0.026, "birefringence_at_589_nm": 0.042, "abbe_number": 16, "onset_of_direct_absorption_at_1_per_μm_eV": 3.62, "onset_above_band_gap_eV": 0.11, "onset_of_direct_absorption_at_10_per_μm_eV": 3.93, "direct_absorption_at_589_nm_per_μm": 0, "efficiency_of_an_ideal_solar_cell_0.5_μm_thick_by_direct_absorption_percent": 0.8}, "ground_state": {"method": "r²SCAN+rVV10", "program": "dft", "energy_above_hull_meV_per_atom": 47, "magnetic_order": "none"}, "notes_on_the_results": {"notes": ["Every transition is moved up by 0.82 eV, which makes the least direct gap 3.57 eV, as in HSE06. The band gap in HSE06 is 3.51 eV, and without phonons nothing is absorbed between the two.", "The transition across r²SCAN+rVV10's least direct gap, at the zone-boundary point k = (0.5, 0, 0), is forbidden or nearly so: its Kane energy 2|p|²/m is under 0.01 eV. The first transition at that point whose mean Kane energy is 1 eV or more lies 0.53 eV higher.", "Some polarisation reaches 1 per μm at 3.59 eV, and at 3.98 eV all of them do, a spread of 0.39 eV. The first polarisation lies at 29° from c and the last along b, 90° apart.", "Up to 11 eV, the mean ε₂, smoothed by 0.1 eV, has peaks of 3.1 at 4.2 eV and 5.6 at 6.7 eV."]}, "run_times": {"this_property": ["HSE06 single point with band energies (12 atoms, 36 k-points, bands at 7 k-points): 17 s on 16 vCPUs (Intel Xeon).", "r²SCAN+rVV10 single point with independent-particle optics (12 atoms, 60 k-points, 116 bands, k·p interpolation between the k-points): 85 s on 4 vCPUs (Intel Xeon).", "r²SCAN+rVV10 single point with independent-particle optics (12 atoms, 60 k-points, 1 k-point for the optics, 31 empty bands): 42 s on 4 vCPUs (Intel Xeon).", "Together these used 13 vCPU-minutes."]}}